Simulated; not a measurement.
{"material": "amorphous SiO₂/largely crystalline HfO₂ with an oxide layer of 50% Ga and 50% Gd", "family": "dipole layers between amorphous silica and largely crystalline hafnia", "design": {"dopant": "Ga", "codopant": "Gd", "share": 50}, "added_cations_1e14_per_cm2": {"Ga": 3.63, "Gd": 3.63}, "method": "Learned potentials made this structure. NEP89 quenched the two films, and PET-MAD relaxed them, and then, with every mass set to 25 u, melted the middle of the stack at 5000 K, held it at 3200 K for 4.5 ps, cooled it to 1400 K in 9 ps and then to 100 K, and relaxed it. r²SCAN in VASP at 420 eV (PAW, Γ point, dipole correction) then relaxed it for up to 12 steps, towards 0.12 eV/Å. Atoms tagged 0 stayed where the potentials put them, and those tagged 2 moved as one body. A threshold shift is the vacuum step of a blank, which is the same stack with a layer of HfO₂, less this stack's. The learned potential is poor for open 4f shells, so it melted Y in place of Gd, and only the DFT relaxation tells the two apart. There Gd is trivalent, with its 4f electrons held in the core, so their levels are left out of the gap. Our DFT code has no PAW file of Eu, Gd or Yb with 4f in the core, so VASP calculated these cells. The undoped ones are our DFT code's.", "check_against_measurements": "This method missed its check: for six elements, differences between mean shifts were 0.32 V off, where 0.25 was allowed and predicting no change gives 0.44. That supports a large change's direction, and not its size. The other quantities are unchecked. No measured shift was compared for Ga. Measured with Gd alone, in other stacks: about −0.35 V from a cap of unknown dose, though +0.11 V without the gate's silicon overlayer (Caraveo-Frescas et al., Applied Physics Letters, 2012).", "limits": "There is no silicon channel, gate metal or fixed charge, and the layer was put at the interface by hand. The potentials have no explicit long-range electrostatics. PET-MAD's energies favour large dipoles more than r²SCAN's do, so it probably exaggerates differences between layers. The slab's free faces can set its gap. The melt's height is fixed by an assumed volume for each oxide, which the added thickness mostly repeats.", "note": "This is one small glass. Its step scatters from glass to glass by 0.6 to 1.2 V, depending on the layer, so only the mean of many is a prediction. A state's shares are of its weight inside VASP's PAW spheres, and another division would give other shares.", "zero_of_the_shifts": "The blank only adds HfO₂ to HfO₂, which should shift nothing, yet its vacuum step lies 0.26 ± 0.05 V from that of the stack with no layer, for an unknown cause. So the zero of these shifts is unsure by about that much, and those from the blank were mostly more negative than the measured ones. This layer's mean shift is negative from the blank and positive from the stack with no layer, so the calculation doesn't show which way it moves a threshold.", "threshold_shift_of_all_cells_V": {"mean": -0.247, "standard_error": 0.072, "cells": 127, "mean_from_the_stack_with_no_layer": 0.017}, "r2SCAN": {"vacuum_step_hafnia_less_silica_eV": -1.012, "slab_gap_eV": 4.228, "highest_filled_state_shares": {"Si": 0.0, "O": 0.93, "Hf": 0.05, "Ga": 0.01, "Gd": 0.01}, "lowest_empty_state_shares": {"Si": 0.04, "O": 0.29, "Hf": 0.12, "Ga": 0.1, "Gd": 0.44}, "threshold_shift_V": -0.853, "largest_force_left_eV_per_angstrom": 0.312, "dopants": {"Ga": {"effective_coordination_number": 4.11, "oxygen_bond_angstrom": 1.867, "share_of_its_oxygens_on_Si": 0.38, "share_of_its_oxygens_on_Hf": 0.62}, "Gd": {"effective_coordination_number": 4.73, "oxygen_bond_angstrom": 2.264, "share_of_its_oxygens_on_Si": 0.53, "share_of_its_oxygens_on_Hf": 0.53}}, "Si_O_Si_bridges": 41, "oxygens_on_one_Si": 14, "O_O_bonds": 0}, "structure_from_the_learned_potentials": {"cell_angstrom": [10.5, 10.5, 29.0], "elements": "Si O O O O Si O Si O O O O O O O O Si O O O O Si Si O Si Si Si Si O O O O O O O O O Si O O O Si Si O O O Si O Si Si Si Si O O Si O O O O O O O Si Si O O Si Si O Si O O O O O O O Hf O O O O O O Hf Hf Hf Hf Hf Hf Hf O O Hf Hf Hf Hf Hf Hf Hf Hf Hf Hf O O O O O Hf O O O Hf O O Hf O O O O O O O O O O O O O Hf O O Hf O O O O O Hf O O O O O O Ga O O O Ga O Ga Ga O Gd Gd O Gd O O O O O Gd", "tags": "00000110011001011111111110001000100000011011111001110100100101001111111022111212111212111222212111111221221221112122111222122212221122221112211211111111111111111111", "positions_angstrom": [[9.438, 1.567, 7.414], [3.667, 6.087, 7.573], [10.252, 8.343, 5.793], [7.912, 2.169, 7.566], [0.241, 3.894, 8.695], [1.845, 6.157, 11.808], [3.204, 1.341, 14.901], [0.986, 3.529, 7.321], [6.335, 0.138, 7.328], [5.877, 4.915, 14.251], [2.344, 0.576, 12.577], [3.45, 8.221, 9.096], [4.907, 9.695, 5.436], [1.398, 2.032, 10.721], [9.073, 8.654, 8.292], [2.5, 3.197, 12.843], [1.44, 3.97, 13.82], [6.242, 3.36, 11.884], [4.397, 8.845, 12.606], [2.078, 8.467, 20.049], [2.053, 7.687, 12.275], [4.742, 5.51, 10.75], [6.543, 4.705, 12.804], [3.594, 6.982, 14.333], [10.265, 5.023, 9.766], [6.342, 1.71, 7.683], [2.511, 9.424, 8.506], [1.383, 8.343, 5.996], [1.018, 5.8, 10.477], [2.467, 2.821, 7.444], [5.47, 8.047, 7.376], [5.261, 2.635, 6.867], [10.495, 3.207, 13.753], [9.355, 0.16, 6.633], [1.267, 4.969, 6.647], [10.402, 2.577, 6.558], [9.43, 6.233, 9.033], [3.481, 10.419, 5.848], [10.253, 1.352, 8.808], [1.707, 10.218, 9.638], [5.181, 6.652, 9.711], [2.72, 5.62, 6.326], [4.427, 1.416, 15.979], [4.868, 4.147, 9.924], [6.037, 1.9, 9.347], [2.37, 9.272, 14.451], [2.617, 1.97, 11.802], [7.583, 8.795, 6.048], [6.082, 9.27, 6.513], [3.153, 8.213, 13.387], [2.178, 0.382, 14.164], [8.905, 7.667, 9.538], [2.229, 6.995, 5.563], [10.1, 0.108, 11.27], [9.071, 9.065, 6.704], [2.196, 9.582, 5.278], [10.189, 8.76, 13.411], [1.453, 8.596, 7.602], [3.56, 4.339, 5.66], [7.384, 7.792, 9.935], [3.37, 10.364, 7.488], [9.857, 8.089, 10.804], [4.518, 7.212, 8.385], [3.714, 2.834, 6.347], [7.966, 9.034, 12.369], [9.413, 4.176, 10.826], [9.58, 9.196, 11.968], [5.379, 2.75, 10.574], [5.152, 2.821, 15.997], [0.552, 0.776, 10.102], [4.107, 1.926, 11.151], [3.457, 1.497, 5.417], [0.336, 9.63, 21.696], [3.84, 1.856, 21.904], [3.268, 3.879, 18.074], [8.331, 2.07, 13.053], [7.398, 3.193, 18.279], [7.339, 0.383, 23.284], [5.074, 8.941, 17.572], [7.335, 9.629, 21.697], [5.333, 5.858, 16.653], [5.114, 3.2, 20.012], [2.13, 3.058, 20.146], [5.587, 6.79, 23.715], [9.06, 1.894, 18.188], [3.838, 0.382, 23.283], [6.767, 9.658, 16.333], [7.428, 9.84, 19.547], [9.234, 7.152, 18.157], [2.087, 8.221, 22.18], [9.088, 2.974, 22.2], [9.086, 4.348, 23.669], [2.089, 1.533, 23.72], [5.803, 7.072, 18.169], [5.588, 8.22, 22.18], [0.457, 9.929, 19.46], [3.693, 1.929, 19.214], [4.012, 9.397, 19.385], [9.263, 1.462, 14.627], [7.603, 4.628, 19.59], [3.874, 4.943, 19.71], [7.337, 5.64, 23.294], [3.837, 5.64, 23.294], [9.12, 8.48, 19.883], [9.087, 6.789, 23.715], [5.586, 9.594, 23.647], [7.638, 5.833, 17.832], [2.085, 4.348, 23.669], [5.588, 2.972, 22.201], [3.754, 6.906, 18.671], [5.808, 5.684, 19.679], [9.119, 0.536, 19.796], [0.337, 5.639, 23.293], [9.369, 5.729, 19.643], [3.835, 4.38, 21.715], [0.338, 0.383, 23.283], [10.412, 0.291, 17.628], [3.75, 1.101, 17.407], [7.449, 0.442, 17.821], [0.336, 4.381, 21.714], [5.587, 4.348, 23.668], [7.338, 4.382, 21.714], [2.343, 0.338, 19.472], [0.338, 1.858, 21.904], [9.09, 9.593, 23.648], [2.086, 6.789, 23.713], [5.167, 0.46, 19.661], [3.838, 7.104, 21.898], [0.336, 7.103, 21.896], [9.088, 8.219, 22.18], [7.531, 8.37, 17.963], [9.194, 3.191, 20.044], [2.089, 2.972, 22.2], [9.088, 1.532, 23.722], [7.337, 7.103, 21.897], [7.339, 1.858, 21.906], [0.301, 3.141, 17.946], [8.568, 10.124, 15.315], [0.467, 4.362, 19.629], [5.59, 1.533, 23.722], [2.088, 9.595, 23.648], [1.993, 5.678, 20.131], [0.588, 8.314, 18.044], [3.833, 9.628, 21.695], [0.68, 0.671, 14.739], [1.882, 7.028, 18.822], [1.165, 5.396, 13.074], [9.457, 7.464, 16.079], [5.498, 0.3, 15.476], [9.172, 3.589, 12.48], [5.896, 5.922, 11.874], [5.188, 6.554, 14.998], [1.7, 4.124, 17.074], [1.933, 4.12, 15.317], [8.542, 7.476, 14.149], [0.194, 9.306, 15.975], [0.877, 5.685, 17.843], [6.749, 4.014, 16.342], [3.343, 5.605, 11.475], [5.741, 8.41, 20.044], [6.566, 7.878, 15.013], [8.114, 5.064, 13.1], [8.627, 2.52, 16.11], [6.125, 8.391, 11.45]]}, "structure_after_r2SCAN": {"cell_angstrom": [10.5, 10.5, 29.0], "elements": "Si O O O O Si O Si O O O O O O O O Si O O O O Si Si O Si Si Si Si O O O O O O O O O Si O O O Si Si O O O Si O Si Si Si Si O O Si O O O O O O O Si Si O O Si Si O Si O O O O O O O Hf O O O O O O Hf Hf Hf Hf Hf Hf Hf O O Hf Hf Hf Hf Hf Hf Hf Hf Hf Hf O O O O O Hf O O O Hf O O Hf O O O O O O O O O O O O O Hf O O Hf O O O O O Hf O O O O O O Ga O O O Ga O Ga Ga O Gd Gd O Gd O O O O O Gd", "tags": "00000110011001011111111110001000100000011011111001110100100101001111111022111212111212111222212111111221221221112122111222122212221122221112211211111111111111111111", "positions_angstrom": [[9.438, 1.567, 7.414], [3.667, 6.087, 7.573], [10.252, 8.343, 5.793], [7.912, 2.169, 7.566], [0.241, 3.894, 8.695], [1.94, 6.036, 11.755], [3.493, 1.122, 14.714], [0.986, 3.529, 7.321], [6.335, 0.138, 7.328], [5.794, 4.55, 14.1], [2.346, 0.488, 12.498], [3.45, 8.221, 9.096], [4.907, 9.695, 5.436], [1.431, 2.039, 10.689], [9.073, 8.654, 8.292], [2.646, 3.109, 12.767], [1.544, 3.821, 13.728], [6.356, 3.138, 11.784], [4.416, 8.876, 12.482], [2.317, 7.938, 19.92], [2.153, 7.56, 12.222], [4.828, 5.426, 10.674], [6.603, 4.455, 12.732], [3.792, 6.848, 14.181], [10.266, 5.018, 9.76], [6.342, 1.71, 7.683], [2.511, 9.424, 8.506], [1.383, 8.343, 5.996], [1.07, 5.737, 10.442], [2.467, 2.821, 7.444], [5.47, 8.047, 7.376], [5.261, 2.635, 6.867], [10.633, 2.999, 13.636], [9.355, 0.16, 6.633], [1.267, 4.969, 6.647], [10.402, 2.577, 6.558], [9.43, 6.233, 9.033], [3.481, 10.419, 5.848], [10.253, 1.352, 8.808], [1.724, 10.227, 9.627], [5.227, 6.582, 9.656], [2.72, 5.62, 6.326], [4.731, 1.075, 15.779], [4.938, 4.045, 9.881], [6.066, 1.807, 9.308], [2.525, 9.118, 14.384], [2.672, 1.879, 11.733], [7.583, 8.795, 6.048], [6.082, 9.27, 6.513], [3.287, 8.093, 13.286], [2.341, 0.231, 14.085], [8.913, 7.674, 9.55], [2.229, 6.995, 5.563], [10.188, 0.104, 11.278], [9.071, 9.065, 6.704], [2.196, 9.582, 5.278], [10.462, 8.639, 13.328], [1.453, 8.596, 7.602], [3.56, 4.339, 5.66], [7.432, 7.804, 10.093], [3.37, 10.364, 7.488], [9.971, 8.073, 10.747], [4.518, 7.212, 8.385], [3.714, 2.834, 6.347], [8.217, 9.047, 12.454], [9.406, 4.205, 10.848], [9.766, 9.152, 11.943], [5.413, 2.632, 10.52], [5.564, 2.417, 15.797], [0.58, 0.787, 10.08], [4.137, 1.804, 11.056], [3.457, 1.497, 5.417], [0.6, 9.074, 21.527], [4.104, 1.3, 21.736], [3.499, 3.476, 17.917], [8.427, 1.86, 13.02], [7.665, 2.764, 18.097], [7.603, -0.172, 23.116], [5.371, 8.48, 17.418], [7.599, 9.073, 21.529], [5.676, 5.569, 16.462], [5.357, 2.678, 19.839], [2.384, 2.517, 19.98], [5.851, 6.234, 23.547], [9.292, 1.426, 18.072], [4.102, -0.174, 23.115], [6.99, 9.25, 16.21], [7.693, 9.336, 19.392], [9.54, 6.659, 18.025], [2.351, 7.665, 22.012], [9.352, 2.418, 22.032], [9.35, 3.792, 23.501], [2.352, 0.978, 23.551], [6.109, 6.622, 18.068], [5.851, 7.664, 22.012], [0.713, 9.426, 19.335], [3.954, 1.403, 19.058], [4.248, 8.842, 19.281], [9.431, 1.07, 14.475], [7.868, 4.142, 19.444], [4.147, 4.438, 19.571], [7.6, 5.084, 23.126], [4.1, 5.085, 23.126], [9.394, 7.96, 19.72], [9.35, 6.233, 23.547], [5.85, 9.039, 23.479], [7.918, 5.39, 17.723], [2.349, 3.792, 23.5], [5.852, 2.416, 22.032], [4.042, 6.481, 18.561], [6.072, 5.166, 19.513], [9.347, 0.022, 19.664], [0.601, 5.084, 23.125], [9.63, 5.222, 19.512], [4.099, 3.824, 21.546], [0.602, -0.172, 23.115], [10.67, -0.14, 17.557], [4.027, 0.796, 17.199], [7.663, -0.013, 17.694], [0.6, 3.826, 21.545], [5.851, 3.792, 23.5], [7.602, 3.826, 21.546], [2.631, -0.224, 19.259], [0.601, 1.303, 21.736], [9.354, 9.037, 23.48], [2.35, 6.234, 23.545], [5.381, -0.075, 19.482], [4.101, 6.548, 21.73], [0.6, 6.547, 21.728], [9.351, 7.663, 22.012], [7.819, 7.91, 17.783], [9.445, 2.672, 19.887], [2.353, 2.416, 22.032], [9.352, 0.976, 23.554], [7.601, 6.547, 21.729], [7.603, 1.302, 21.737], [0.536, 2.681, 17.81], [8.796, 9.734, 15.227], [0.724, 3.867, 19.495], [5.854, 0.977, 23.554], [2.352, 9.039, 23.48], [2.271, 5.157, 19.975], [0.866, 7.868, 17.905], [4.096, 9.073, 21.527], [0.877, 0.504, 14.744], [2.156, 6.525, 18.667], [1.24, 5.272, 13.024], [9.71, 7.041, 15.941], [5.724, -0.131, 15.319], [9.253, 3.38, 12.43], [6.027, 5.708, 11.795], [5.35, 6.25, 14.826], [1.913, 3.68, 16.951], [2.074, 3.941, 15.211], [8.896, 7.142, 13.988], [0.454, 8.962, 15.866], [1.057, 5.249, 17.736], [7.131, 3.678, 16.117], [3.437, 5.491, 11.426], [6.026, 7.896, 19.894], [6.766, 7.545, 14.549], [8.155, 4.799, 13.188], [8.919, 2.068, 16.007], [6.349, 8.154, 11.895]]}, "run_times": ["melt and quench of 2 cells with the learned potential PET-MAD, 64 runs (164 atoms): 2,057 to 6,006 s each on 4 vCPUs (AMD EPYC, Intel Xeon).", "r²SCAN relaxation in VASP, 128 runs (164 atoms): 803 to 10,857 s each on 16 vCPUs (AMD EPYC, Intel Xeon).", "HSE06 single point in VASP, 4 runs (164 atoms): 1,574 to 2,315 s each on 16 vCPUs (AMD EPYC, Intel Xeon)."]}